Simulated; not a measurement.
{"reaction": "[Cu(SO₄)(H₂O)₅] + e⁻ ⇌ [Cu(SO₄)(H₂O)₂]⁻ + 3 H₂O", "what": "Reduction of Cu(II) with 1 × sulfate, at a net charge of 0, to Cu(I), with no proton", "ligand": {"name": "sulfate", "as_a_neutral_molecule": "H₂SO₄", "SMILES_without_its_movable_protons,_and_with_its_donors_numbered": "[O-:1]S([O-:2])(=[O:3])=[O:4]"}, "about": "An equilibrium in water at 25 °C and infinite dilution, of the sort that decides what wet etches, cleans and polishes dissolve and keep in solution. A complex here has one central atom, and is given in its lowest form found, with whatever number of bound waters that has. Ions and ligands are crossed to fill series, so many of these species would really precipitate, polymerise or react further, or form too slowly to be seen, and none of that is considered.", "series": ["Reduction of M(II) with 1 × sulfate, at a net charge of 0, to M(I), with no proton", "Reduction of Cu(II) with 1 × L, at a net charge of 0, to Cu(I), with no proton", "Reduction of Cu(II) with n × sulfate, at a net charge of +2 − 2n, to Cu(I), with no proton", "Reduction of Cu(II) with 1 × sulfate, at a net charge of q, to Cu(I), with no proton"], "method": {"solvent": "There are two models of the water, both inside a continuum. The fuller one gives each solute 12 explicit outer waters, beyond any that are bound to its centre. The other has no outer waters. The continuum has no hydrogen bonds, and hydrates small or highly charged ions too weakly, so without outer waters a reaction that neutralises charge is often too favourable by many powers of ten.", "structures": "The learned potential OrbMol-v2, with a cheap continuum and corrections from DFT, searched the number of bound waters, the donors, the protons' places, the shape and the conformation. The lowest forms were then relaxed in B3LYP-D4 by PySCF, in C-PCM water with SMD's radii, with def2-SVP on H to F, def2-TZVP on heavier atoms (less the main groups' f functions), and diffuse functions on N, chalcogens and halogens. They were ranked by their free energy in ωB97M-V, the main method, less 8 kJ/mol for each bound water, which is our estimate of its gain from outer waters. The lowest was given outer waters, as were any close second and any likely form with one or two more bound waters, which may last only among outer ones. The lowest of those was then taken, by that method and the potential's vibrations, or by DFT's own where those were in doubt. It's used in every method. The model with no outer waters uses the form from which that cluster was begun, which needn't be its own lowest. Except under its clusters, a species is described below as it is with no outer waters.", "outer_waters": "The learned potential searched about 250 arrangements of the outer waters on that form, and B3LYP-D4 relaxed the whole of the likeliest cluster in which the solute keeps its protons and ligands. Its vibrations are from one-sided differences of DFT's forces, less the potential's estimate of their anharmonic error. A solute X has the chemical potential of X(H₂O)₁₂, less that of (H₂O)₁₂ at a twelfth of the liquid's concentration. One minimum so stands for the liquid's many arrangements. Bound waters may come off as it relaxes, which leaves more than 12 outer ones, and those further ones are subtracted at water's own chemical potential. The solute's conformation isn't searched again among the waters, so it may keep an inner hydrogen bond that they would really open. A free ligand, or an ion with only water's ligands, usually has the mean of two or three independent searches. Any CCSD(T) value with outer waters is ωB97M-V's, plus what CCSD(T) changes in the reaction without them, in which each proton is for this counted as H₃O⁺ less H₂O. There is none if a species has another form among the waters.", "free_energies": "All methods share the terms for nuclear motion: a rigid rotor with B3LYP-D4's unscaled harmonic vibrations, from differences of its forces, with Grimme's free-rotor entropy for modes under about 100 cm⁻¹. Small imaginary wavenumbers, which waters' nearly free turns often give, count as real. The terms include the spin's multiplicity and the symmetry number, which for a complex and its clusters is that of its donors on the nearest ideal polyhedron, halved if it's chiral and its ligand isn't. A linear complex has the whole molecule's, if that is larger. Other forms, conformers and orbital degeneracy aren't counted. Solutes are at 1 mol/L, and water is the pure liquid.", "energies": "Final energies are single points by PySCF, in the def2-TZVPD basis with density fitting, in SMD's continuum of water at 25 °C, with SMD18's radii for Br and I and at least 2 Å for each metal. Elements past Kr have def2's scalar-relativistic core potentials, and there is no other relativity, no spin–orbit coupling and no counterpoise correction. The second continuum is C-PCM, with 1.2 times the van der Waals radii (1.32 Å for H, and at least 2.4 Å for metals) and no surface tensions. The values in a vacuum are on the same structures. There most ions with two or more negative charges don't bind their last electrons, which only the basis holds in. Open shells are unrestricted. Several fillings of the centre's open shell were tried where its levels lie close.", "water": "With outer waters, a water molecule's chemical potential is the step from (H₂O)₁₂ to (H₂O)₁₃, by the means of about 16 searches of each. Without them, it's that of one molecule in the continuum, at 55.34 mol/L.", "protons": "With outer waters, the proton's chemical potential is calculated, as the step from (H₂O)₁₂ to H⁺(H₂O)₁₂. Without them it isn't calculated: its hydration free energy is −1112.5 kJ/mol, which Tissandier and colleagues derived from measurements (as given by Kelly, Cramer and Truhlar, J. Phys. Chem. B 111, 408).", "electrons": "The electron is at the standard hydrogen electrode, with H₂ gas at 1 bar calculated in the same method.", "properties": "Charges, spins and Wiberg's bond orders are of ωB97M-V's orbitals in SMD, in intrinsic atomic orbitals that are built on the free atoms' Hartree–Fock orbitals. The frontier levels are that calculation's too, where the lowest empty one is often a diffuse state, and the dipole is about the centre of mass.", "tests": "Of 464 species that were searched again with twice the starts, 13 came out over 14 kJ/mol lower with outer waters, which is 2.5 powers of ten in a constant, and 13 as much higher. The largest fall was 25 kJ/mol. Of 925 searches of outer waters on ions that had several, 1 ended over 25 kJ/mol above their middle one, or the lower of two. Such a stray is left out, but wouldn't be noticed in a complex with a ligand, which nearly always has only one. In 189 reactions with no outer waters, ωB97M-V/def2-QZVPPD was 2.9 kJ/mol from the main method on average (4.2% of their free energies' mean size). In 189 reactions with no outer waters, ωB97M-V by Psi4 was 0.9 kJ/mol from the main method on average (1.3% of their free energies' mean size).", "runs": "The runs below include those on rival forms, whose warnings needn't apply to the forms that are used."}, "results": [{"model": "with 12 outer waters", "equation": "[Cu(SO₄)(H₂O)₅] + e⁻ ⇌ [Cu(SO₄)(H₂O)₂]⁻ + 3 H₂O", "known_error": "Against 76 potentials that were measured, or follow from measured constants, ωB97M-V's values with 12 outer waters were 0.20 V off on average (34% of their mean size), with a mean error of +0.12. The other methods' average misses were: PBE0-D3(BJ) 0.19, r²SCAN-D4 0.31, CCSD(T) 0.08 (on 12). Between like-charged cases that differ only in the ion or the ligand, the 104 changes were off by 35% of their measured mean size, and 96% of the 83 of 0.2 V or more had the right sign. Within one oxidation state, the 46 changes were off by 14% of their measured mean size, and 100% of the 35 of 0.2 V or more had the right sign. The check of ωB97M-V, whose marks were 0.3 V, 50% and 85%, was passed. For the 5 with this case's charges, the mean error was +0.05, with a standard deviation of 0.33. For the 12 with this ion, the mean error was −0.09, with a standard deviation of 0.09. Too few have this ligand to give an error for those.", "scatter": "Independent searches of one solute's outer waters scatter by about 6 kJ/mol, which here is a standard deviation of about 0.08 in the value.", "standard potential against the hydrogen electrode, in V": {"ωB97M-V": 0.09, "PBE0-D3(BJ)": 0.23, "r²SCAN-D4": -0.07}, "agreement": "The 3 methods differ in sign, and span 0.30. They share the structures and the model of the water, whose errors aren't in that spread."}, {"model": "with no outer waters", "equation": "[Cu(SO₄)(H₂O)₅] + e⁻ ⇌ [Cu(SO₄)(H₂O)₃]⁻ + 2 H₂O", "known_error": "Against 76 potentials that were measured, or follow from measured constants, ωB97M-V's values with no outer waters were 0.47 V off on average (83% of their mean size), with a mean error of +0.43. The other methods' average misses were: PBE0-D3(BJ) 0.36, r²SCAN-D4 0.27, LC-ωPBE-D3(BJ) 0.44, CCSD(T) 0.29 (on 12). Between like-charged cases that differ only in the ion or the ligand, the 104 changes were off by 29% of their measured mean size, and 99% of the 83 of 0.2 V or more had the right sign. Within one oxidation state, the 46 changes were off by 18% of their measured mean size, and 100% of the 35 of 0.2 V or more had the right sign. The check of ωB97M-V, whose marks were 0.3 V, 50% and 85%, was missed. For the 5 with this case's charges, the mean error was +0.32, with a standard deviation of 0.23. For the 12 with this ion, the mean error was +0.38, with a standard deviation of 0.18. Too few have this ligand to give an error for those.", "standard potential against the hydrogen electrode, in V": {"ωB97M-V": 0.44, "PBE0-D3(BJ)": 0.23, "r²SCAN-D4": 0.0, "LC-ωPBE-D3(BJ)": 0.5}, "agreement": "The 4 methods agree in sign, and span 0.50, or 114% of ωB97M-V's value. They share the structures and the model of the water, whose errors aren't in that spread.", "in_another_continuum": {"ωB97M-V in C-PCM": 0.46}}], "free_energy's_parts_kJ_per_mol, with H₂ as the reductant": {"ωB97M-V energy in a vacuum": 1279.8, "ωB97M-V SMD solvation": -126.0, "the protons' cited hydration": -1112.5, "B3LYP-D4 nuclear motion, with spin and symmetry": -83.5, "total with no outer waters": -42.2, "ωB97M-V change to the model with outer waters": 33.5, "total with 12 outer waters": -8.8}, "species": [{"species": "[Cu(SO₄)(H₂O)₅]", "spin": "doublet", "spins_tried": ["doublet"], "ωB97M-V_⟨S²⟩": 0.751, "coordination_number": 6, "shape": "octahedral", "opposite_each_other": ["H₂O and H₂O", "H₂O and H₂O", "H₂O and sulfuryl O of SO₄"], "bonds_to_the_centre": [{"donor": "sulfuryl O of SO₄", "B3LYP-D4_lengths_Å": [1.966], "ωB97M-V_bond_orders": [0.24]}, {"donor": "H₂O", "B3LYP-D4_lengths_Å": [2.033, 2.036, 2.055, 2.346, 2.373], "ωB97M-V_bond_orders": [0.18, 0.16, 0.16, 0.07, 0.07]}], "ωB97M-V_charges_e": {"Cu": 1.45, "SO₄": -1.66, "H₂O, on average": 0.04}, "ωB97M-V_spin_on_the_centre": 0.79, "most_positive_proton": {"on": "O", "ωB97M-V_charge_e": 0.439, "B3LYP-D4_bond_length_Å": 0.972}, "ωB97M-V_levels_eV": {"highest filled": -9.974, "lowest empty": -0.753}, "ωB97M-V_dipole_D": 27.13, "ωB97M-V_SMD_solvation_energy_kJ_per_mol": -327.4, "B3LYP-D4_zero_point_energy_kJ_per_mol": 367.9, "symmetry_number": 4, "searched": {"relaxations by the learned potential": 660, "constitutions ranked by DFT": 68, "forms that DFT began to relax": 9}, "other_forms": [{"form": "[Cu(SO₄)(H₂O)₄]", "spin": "doublet", "shape": "square pyramidal", "donors": {"sulfuryl O of SO₄": 1, "H₂O": 4}, "free_energy_above_it_with_no_outer_waters_kJ_per_mol": {"ωB97M-V": -3.0, "PBE0-D3(BJ)": -6.2, "r²SCAN-D4": -4.0, "LC-ωPBE-D3(BJ)": -9.0}}, {"form": "[Cu(SO₄)(H₂O)₃]", "spin": "doublet", "shape": "square pyramidal", "donors": {"sulfuryl O of SO₄": 2, "H₂O": 3}, "free_energy_above_it_with_no_outer_waters_kJ_per_mol": {"ωB97M-V": -1.3, "PBE0-D3(BJ)": -3.1, "r²SCAN-D4": -1.9, "LC-ωPBE-D3(BJ)": -10.9}}], "B3LYP-D4_harmonic_wavenumbers_cm⁻¹": "19i 46 51 72 73 95 108 109 127 139 154 161 175 181 189 198 201 254 298 303 328 362 369 378 400 434 441 469 505 513 570 596 615 627 645 658 779 912 970 989 1072 1150 1574 1576 1577 1586 1599 3163 3404 3735 3737 3766 3788 3809 3811 3814 3844", "B3LYP-D4_atoms_Å": "Cu 0.000 0.000 0.000; O -0.069 -1.307 1.467; S 1.087 -2.227 1.862; O 2.233 -1.380 2.264; O 0.622 -3.073 2.960; O 1.443 -3.031 0.662; O -2.163 -0.572 -0.708; O -0.861 1.365 1.273; O 0.762 -1.385 -1.279; O 0.034 1.383 -1.493; O 2.183 0.743 0.559; H -2.810 0.140 -0.580; H -2.207 -0.776 -1.655; H -0.463 2.250 1.223; H -0.745 1.080 2.196; H 1.115 -2.116 -0.695; H 1.519 -1.046 -1.783; H -0.778 1.915 -1.546; H 0.758 2.024 -1.386; H 2.359 0.059 1.250; H 2.141 1.584 1.040", "forms_compared_with_outer_waters": {"about": "Each is from its own search, and as DFT left it. Their free energies are by ωB97M-V and the learned potential's vibrations, and are unsure by about 10 kJ/mol. ", "forms": [{"form": "[Cu(SO₄)(H₂O)₅]", "spin": "doublet", "shape": "octahedral", "donors": {"sulfuryl O of SO₄": 1, "H₂O": 5}, "free_energy_kJ_per_mol": 0}, {"form": "[Cu(SO₄)(H₂O)₄]", "spin": "doublet", "shape": "square pyramidal", "donors": {"sulfuryl O of SO₄": 1, "H₂O": 4}, "free_energy_kJ_per_mol": 8}]}, "its_clusters_with_outer_waters": [{"hydrogen_bonds_given_to_the_outer_waters": 8, "hydrogen_bonds_taken_from_them": 6, "ωB97M-V_charge_on_them_e": 0.2, "B3LYP-D4_bonds_to_the_centre_Å": {"sulfuryl O of SO₄": [1.983], "H₂O": [1.996, 2.007, 2.042, 2.378, 2.573]}, "ωB97M-V_chemical_potential_less_that_with_no_outer_waters_kJ_per_mol": -24.1}], "the_first_cluster's_B3LYP-D4_atoms_Å": "Cu 0.000 0.000 0.000; O 0.015 -1.378 1.426; S 1.098 -2.382 1.752; O 2.299 -1.655 2.230; O 0.551 -3.245 2.824; O 1.418 -3.163 0.541; O -2.211 -0.537 -0.691; O -0.733 1.344 1.299; O 0.801 -1.287 -1.298; O -0.093 1.402 -1.482; O 2.333 0.750 0.784; H -2.544 0.364 -0.896; H -2.158 -0.997 -1.565; H -0.051 1.638 1.956; H -1.496 1.005 1.835; H 1.174 -2.061 -0.813; H 1.496 -0.921 -1.913; H -0.901 1.953 -1.337; H 0.720 1.963 -1.503; H 2.550 -0.104 1.214; H 2.088 1.337 1.533; O -3.495 -1.754 1.412; H -2.966 -2.524 1.727; H -3.040 -1.421 0.602; O 2.495 2.132 -1.519; H 3.038 2.934 -1.492; H 2.623 1.672 -0.654; O -2.115 -3.951 2.412; H -2.147 -4.706 1.806; H -1.157 -3.761 2.532; O -0.700 -1.547 4.731; H -1.351 -1.054 4.207; H -0.330 -2.204 4.103; O 2.432 -0.159 -3.109; H 2.584 0.704 -2.665; H 1.650 0.001 -3.677; O -3.929 2.688 1.213; H -3.628 1.942 1.785; H -3.646 3.490 1.678; O -2.928 0.541 2.643; H -3.184 -0.363 2.303; H -3.000 0.513 3.609; O -2.641 2.210 -1.129; H -3.101 2.468 -0.287; H -3.183 2.561 -1.851; O 1.712 -0.105 4.515; H 2.027 -0.658 3.765; H 0.842 -0.509 4.737; O -1.957 -1.728 -3.151; H -2.774 -1.734 -3.672; H -1.381 -1.050 -3.580; O 1.251 2.038 2.973; H 1.369 2.889 3.419; H 1.409 1.323 3.650; O -0.226 0.255 -4.004; H -0.530 0.889 -4.670; H -0.251 0.738 -3.145"}, {"species": "[Cu(SO₄)(H₂O)₃]⁻", "spin": "singlet", "coordination_number": 4, "shape": "irregular, and nearest to tetrahedral", "opposite_each_other": ["H₂O and sulfuryl O of SO₄"], "bonds_to_the_centre": [{"donor": "sulfuryl O of SO₄", "B3LYP-D4_lengths_Å": [1.998], "ωB97M-V_bond_orders": [0.18]}, {"donor": "H₂O", "B3LYP-D4_lengths_Å": [2.026, 2.345, 2.385], "ωB97M-V_bond_orders": [0.15, 0.06, 0.06]}], "ωB97M-V_charges_e": {"Cu": 0.73, "SO₄": -1.72, "H₂O, on average": -0.0}, "most_positive_proton": {"on": "O", "ωB97M-V_charge_e": 0.436, "B3LYP-D4_bond_length_Å": 0.971}, "ωB97M-V_levels_eV": {"highest filled": -8.14, "lowest empty": 0.601}, "ωB97M-V_dipole_D": 19.3, "ωB97M-V_SMD_solvation_energy_kJ_per_mol": -391.8, "B3LYP-D4_zero_point_energy_kJ_per_mol": 234.4, "symmetry_number": 3, "searched": {"relaxations by the learned potential": 660, "constitutions ranked by DFT": 35, "forms that DFT began to relax": 13}, "other_forms": [{"form": "[Cu(SO₄)(H₂O)₂]⁻", "spin": "singlet", "shape": "T-shaped", "donors": {"sulfuryl O of SO₄": 1, "H₂O": 2}, "free_energy_above_it_with_no_outer_waters_kJ_per_mol": {"ωB97M-V": -4.2, "PBE0-D3(BJ)": -4.3, "r²SCAN-D4": -1.9, "LC-ωPBE-D3(BJ)": -7.7}}, {"form": "[Cu(SO₄)(H₂O)]⁻", "spin": "singlet", "shape": "linear", "donors": {"sulfuryl O of SO₄": 1, "H₂O": 1}, "free_energy_above_it_with_no_outer_waters_kJ_per_mol": {"ωB97M-V": -5.6, "PBE0-D3(BJ)": -5.2, "r²SCAN-D4": 1.0, "LC-ωPBE-D3(BJ)": -11.9}}], "B3LYP-D4_harmonic_wavenumbers_cm⁻¹": "17 38 51 56 63 92 114 137 149 191 208 245 311 326 343 410 419 422 439 461 561 574 586 605 812 842 934 992 1039 1112 1584 1589 1592 3326 3338 3754 3814 3818 3822", "B3LYP-D4_atoms_Å": "Cu 0.000 0.000 0.000; O 1.933 0.071 0.499; S 2.912 0.843 -0.359; O 4.249 0.742 0.245; O 2.903 0.254 -1.728; O 2.464 2.262 -0.424; O 0.334 -0.409 -2.284; O -1.895 -0.651 0.298; O -0.242 2.338 -0.400; H -0.076 0.303 -2.798; H 1.293 -0.167 -2.226; H -2.216 -0.562 1.210; H -2.552 -0.187 -0.246; H 0.744 2.440 -0.401; H -0.538 2.760 0.421", "its_clusters_with_outer_waters": [{"its_form_in_this_cluster": {"form": "[Cu(SO₄)(H₂O)₂]⁻", "spin": "singlet", "shape": "T-shaped", "donors": {"sulfuryl O of SO₄": 1, "H₂O": 2}}, "hydrogen_bonds_given_to_the_outer_waters": 3, "hydrogen_bonds_taken_from_them": 8, "ωB97M-V_charge_on_them_e": -0.18, "B3LYP-D4_bonds_to_the_centre_Å": {"sulfuryl O of SO₄": [1.944], "H₂O": [1.94, 2.346]}, "ωB97M-V_chemical_potential_less_that_with_no_outer_waters_kJ_per_mol": -15.8}], "the_first_cluster's_B3LYP-D4_atoms_Å": "Cu 0.000 0.000 0.000; O 1.925 0.099 -0.254; S 2.654 1.220 -0.954; O 4.084 0.865 -1.009; O 2.101 1.351 -2.332; O 2.450 2.481 -0.212; O -0.580 0.606 -2.191; O -1.735 -0.343 0.797; O -0.068 3.611 0.317; H -1.071 1.444 -1.993; H 0.319 0.882 -2.461; H -1.812 0.008 1.727; H -2.472 0.069 0.266; H 0.795 3.211 0.077; H -0.199 3.358 1.258; O 5.483 -0.102 1.193; H 5.940 -0.901 0.891; H 5.029 0.246 0.393; O 4.647 -1.479 -2.533; H 3.912 -1.374 -3.175; H 4.537 -0.697 -1.954; O -2.725 -0.938 -2.893; H -2.605 -1.850 -2.588; H -1.851 -0.504 -2.752; O -1.947 2.856 -1.480; H -1.297 3.153 -0.791; H -1.777 3.424 -2.269; O -1.779 0.598 3.298; H -1.206 1.405 3.246; H -2.649 0.921 3.580; O 1.476 3.843 -3.352; H 1.716 2.958 -2.994; H 2.013 3.945 -4.151; O 2.967 -0.543 2.323; H 3.916 -0.486 2.068; H 2.513 -0.464 1.459; O -1.197 4.324 -3.684; H -1.493 3.903 -4.505; H -0.228 4.127 -3.629; O -3.615 0.736 -0.804; H -3.455 0.121 -1.555; H -3.134 1.554 -1.063; O 2.441 2.181 2.613; H 2.500 2.365 1.651; H 2.628 1.215 2.670; O 2.371 -0.800 -4.094; H 2.253 -0.008 -3.524; H 2.579 -0.446 -4.972; O -0.153 2.758 2.988; H -0.220 3.452 3.661; H 0.816 2.521 2.940"}], "run_times": ["a search by a learned potential (OrbMol-v2, with a cheap continuum), with single points by B3LYP-D4 in C-PCM water in PySCF, 2 runs (12 to 21 atoms): 100 to 499 s each on 16 vCPUs (AMD EPYC, Intel Xeon).", "relaxation of the likeliest forms by B3LYP-D4 in C-PCM water, in PySCF (21 atoms): 815 s on 16 vCPUs (AMD EPYC).", "a search by a learned potential (OrbMol-v2, with a cheap continuum), with single points and forces by B3LYP-D4 in C-PCM water in PySCF, 4 runs (12 to 21 atoms): 110 to 618 s each on 16 vCPUs (AMD EPYC, Intel Xeon).", "a search by a learned potential (OrbMol-v2, with a cheap continuum), with single points by B3LYP-D4 in C-PCM water in PySCF (3 atoms): 18 s on 8 vCPUs (AMD EPYC).", "relaxation of the likeliest forms by B3LYP-D4 in C-PCM water, in PySCF (3 atoms): 17 s on 4 vCPUs (AMD EPYC).", "vibrations by B3LYP-D4 in C-PCM water, in PySCF, 3 runs (2 to 9 atoms): 5 to 175 s each on 4 vCPUs (AMD EPYC, Intel Xeon).", "def2-TZVPD single points in PySCF, in four functionals in SMD water, and in ωB97M-V also in C-PCM and a vacuum, 11 runs (2 to 21 atoms): 5 to 1,309 s each on 4 vCPUs (AMD EPYC, Intel Xeon).", "vibrations by B3LYP-D4 in C-PCM water, in PySCF, 5 runs (12 to 21 atoms): 102 to 786 s each on 16 vCPUs (AMD EPYC, Intel Xeon).", "a search of outer waters by a learned potential (OrbMol-v2, with a cheap continuum), 4 runs (48 to 57 atoms): 529 to 1,061 s each on 32 vCPUs (AMD EPYC, Intel Xeon).", "relaxation with outer waters by B3LYP-D4 in C-PCM water, in PySCF, 2 runs (54 to 57 atoms): 1,423 to 1,482 s each on 32 vCPUs (AMD EPYC).", "def2-TZVPD single points in PySCF, in three functionals in SMD water, 2 runs (54 to 57 atoms): 1,546 to 1,673 s each on 32 vCPUs (AMD EPYC, Intel Xeon).", "vibrations with outer waters by B3LYP-D4 in C-PCM water, in PySCF, 6 runs (51 to 57 atoms): 1,981 to 2,780 s each on 32 vCPUs (AMD EPYC, Intel Xeon).", "relaxation of the likeliest forms by B3LYP-D4 in C-PCM water, in PySCF, 3 runs (9 to 15 atoms): 47 to 474 s each on 8 vCPUs (AMD EPYC).", "relaxation with outer waters by B3LYP-D4 in C-PCM water, in PySCF, 2 runs (48 to 51 atoms): 1,219 to 1,309 s each on 16 vCPUs (AMD EPYC, Intel Xeon).", "def2-TZVPD single points in PySCF, in three functionals in SMD water, 2 runs (48 to 51 atoms): 1,217 to 1,399 s each on 16 vCPUs (AMD EPYC, Intel Xeon).", "relaxation by B3LYP-D4 in C-PCM water, in PySCF (2 atoms): 17 s on 4 vCPUs (AMD EPYC)."]}